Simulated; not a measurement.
{"material": "amorphous SiO₂/largely crystalline HfO₂ with an oxide layer of 75% V and 25% Sn", "family": "dipole layers between amorphous silica and largely crystalline hafnia", "design": {"dopant": "Sn", "codopant": "V", "share": 75}, "added_cations_1e14_per_cm2": {"Sn": 1.81, "V": 5.44}, "method": "Learned potentials made this structure. NEP89 quenched the two films, and PET-MAD relaxed them, and then, with every mass set to 25 u, melted the middle of the stack at 5000 K, held it at 3200 K for 4.5 ps, cooled it to 1400 K in 9 ps and then to 100 K, and relaxed it. r²SCAN at 500 eV (PAW, Γ point, dipole correction) then relaxed it for up to 12 steps, towards 0.12 eV/Å. Atoms tagged 0 stayed where the potentials put them, and those tagged 2 moved as one body. The undoped stacks' and crystalline oxides' values were calculated beforehand in the DFT code, with the same PAW files. A threshold shift is the vacuum step of a blank, which is the same stack with a layer of HfO₂, less this stack's.", "check_against_measurements": "This method missed its check: for six elements, differences between mean shifts were 0.32 V off, where 0.25 was allowed and predicting no change gives 0.44. That supports a large change's direction, and not its size. The other quantities are unchecked. No measured shift was compared for Sn. No measured shift was compared for V.", "limits": "There is no silicon channel, gate metal or fixed charge, and the layer was put at the interface by hand. The potentials have no explicit long-range electrostatics. PET-MAD's energies favour large dipoles more than r²SCAN's do, so it probably exaggerates differences between layers. The slab's free faces can set its gap. The melt's height is fixed by an assumed volume for each oxide, which the added thickness mostly repeats.", "note": "This is one small glass. Its step scatters from glass to glass by 0.6 to 1.2 V, depending on the layer, so only the mean of many is a prediction. A state's shares are as the DFT code divides it among the atoms, and another division would give other shares.", "zero_of_the_shifts": "The blank only adds HfO₂ to HfO₂, which should shift nothing, yet its vacuum step lies 0.26 ± 0.05 V from that of the stack with no layer, for an unknown cause. So the zero of these shifts is unsure by about that much, and those from the blank were mostly more negative than the measured ones. This layer's mean shift is negative from the blank and positive from the stack with no layer, so the calculation doesn't show which way it moves a threshold.", "threshold_shift_of_all_cells_V": {"mean": -0.144, "standard_error": 0.078, "cells": 119, "mean_from_the_stack_with_no_layer": 0.134}, "r2SCAN": {"vacuum_step_hafnia_less_silica_eV": -1.056, "slab_gap_eV": 1.883, "highest_filled_state_shares": {"Si": 0.0, "O": 0.94, "Hf": 0.06, "V": 0.0, "Sn": 0.0}, "lowest_empty_state_shares": {"Si": 0.0, "O": 0.26, "Hf": 0.01, "V": 0.73, "Sn": 0.01}, "threshold_shift_V": -0.472, "largest_force_left_eV_per_angstrom": 0.075, "dopants": {"Sn": {"effective_coordination_number": 5.07, "oxygen_bond_angstrom": 2.063, "share_of_its_oxygens_on_Si": 0.11, "share_of_its_oxygens_on_Hf": 0.56}, "V": {"effective_coordination_number": 3.82, "oxygen_bond_angstrom": 1.719, "share_of_its_oxygens_on_Si": 0.15, "share_of_its_oxygens_on_Hf": 0.3}}, "Si_O_Si_bridges": 46, "oxygens_on_one_Si": 4, "O_O_bonds": 0}, "structure_from_the_learned_potentials": {"cell_angstrom": [10.5, 10.5, 30.0], "elements": "Si O O O O O O O O O Si O Si O O Si Si Si O O O O Si O O O O O Si O O Si O O O Si Si O O O O O O O O Si O Si O O Si Si Si O Si Si Si Si O O Si O O Si O O O Si O O Si O O O Hf Hf Hf O O Hf Hf O O O O Hf O O O Hf O O Hf O O O Hf O O Hf Hf Hf O Hf O O O O Hf O Hf O O O Hf Hf O O O O Hf O Hf O Hf O O O O Hf O O O O O O O Hf O O O O Hf Hf O O O O O O O V Sn O V O Sn V O O O O O O V O V V O O O", "tags": "101111111000101100001001001001001111110001001000101111111000110011000111211211111111222211121212121221211221222221112122212122121222112111211222111111111111111111111111111", "positions_angstrom": [[7.028, 4.366, 11.403], [1.604, 3.578, 8.659], [9.046, 1.702, 9.483], [0.393, 2.978, 10.836], [7.387, 5.816, 12.051], [8.113, 9.792, 9.945], [6.899, 0.75, 11.835], [6.054, 4.634, 10.124], [5.531, 9.449, 10.589], [5.848, 6.997, 9.022], [1.526, 3.075, 7.126], [8.261, 9.441, 5.395], [9.425, 2.377, 10.873], [1.726, 1.472, 7.061], [9.834, 6.857, 11.871], [0.756, 6.771, 11.092], [8.939, 3.014, 6.041], [4.393, 4.19, 7.068], [9.164, 0.213, 7.518], [5.529, 4.785, 6.01], [3.768, 0.963, 10.246], [5.599, 0.946, 6.223], [9.341, 0.075, 5.9], [0.508, 9.671, 12.955], [7.541, 5.536, 7.579], [2.897, 3.779, 6.462], [4.438, 1.656, 12.625], [0.413, 10.182, 5.638], [8.28, 0.438, 8.838], [1.91, 7.125, 12.16], [4.138, 5.215, 8.301], [7.196, 8.347, 6.027], [1.193, 5.353, 10.499], [7.6, 8.429, 11.934], [0.728, 10.308, 10.342], [0.584, 0.374, 11.864], [1.463, 9.142, 9.477], [6.269, 3.373, 12.394], [1.435, 9.415, 7.878], [3.192, 10.084, 5.99], [8.231, 4.339, 5.338], [9.685, 1.202, 11.988], [5.116, 2.912, 7.764], [6.744, 0.899, 8.553], [8.33, 6.836, 9.815], [7.1, 5.345, 6.02], [7.702, 2.66, 7.065], [7.386, 6.855, 8.523], [2.996, 8.983, 9.999], [7.171, 6.848, 5.339], [1.578, 3.834, 10.231], [4.98, 5.749, 9.595], [3.263, 1.808, 11.526], [4.816, 7.985, 15.394], [4.246, 9.99, 9.788], [8.283, 7.026, 11.435], [7.014, 9.754, 11.154], [1.708, 10.411, 6.622], [7.702, 8.119, 7.556], [9.097, 1.572, 5.249], [6.056, 1.817, 12.763], [3.83, 5.705, 13.378], [4.488, 10.1, 8.219], [6.295, 1.896, 7.362], [0.713, 7.762, 9.81], [1.948, 1.173, 12.216], [5.653, 8.899, 6.045], [4.717, 10.113, 6.61], [10.487, 3.394, 6.552], [2.936, 3.316, 10.984], [3.495, 6.807, 12.234], [4.058, 6.275, 10.808], [4.734, 5.952, 24.751], [1.082, 5.814, 21.071], [5.119, 5.821, 19.451], [6.172, 9.455, 23.224], [8.15, 0.966, 17.627], [6.537, 4.39, 19.013], [6.011, 9.607, 13.76], [0.152, 2.436, 18.819], [2.399, 7.588, 20.567], [3.578, 9.212, 20.448], [6.424, 2.678, 20.958], [8.8, 6.069, 20.504], [2.292, 5.954, 24.699], [0.922, 2.454, 23.219], [9.984, 9.454, 24.75], [5.058, 0.705, 22.933], [3.648, 5.989, 20.93], [5.547, 2.461, 19.087], [10.467, 8.066, 15.334], [10.306, 7.704, 22.936], [5.331, 9.662, 19.459], [5.059, 7.703, 22.937], [1.252, 4.303, 18.913], [10.308, 4.205, 22.935], [0.132, 9.544, 19.076], [2.292, 2.455, 24.692], [6.872, 10.417, 16.331], [8.838, 4.203, 24.328], [6.175, 2.454, 23.229], [7.687, 4.254, 20.65], [9.984, 5.954, 24.75], [7.58, 7.768, 20.662], [2.964, 6.252, 16.086], [5.058, 4.203, 22.936], [2.334, 0.702, 22.737], [9.389, 3.72, 19.739], [0.923, 5.955, 23.224], [2.292, 9.458, 24.697], [3.586, 4.202, 24.325], [7.543, 2.457, 24.706], [7.586, 4.2, 22.744], [9.197, 9.468, 17.34], [2.453, 4.281, 20.601], [10.342, 5.784, 19.306], [7.586, 0.709, 22.744], [1.517, 2.44, 20.98], [7.585, 7.704, 22.743], [4.733, 9.453, 24.748], [3.586, 0.702, 24.322], [6.663, 0.605, 18.974], [6.172, 5.953, 23.226], [6.359, 5.902, 21.117], [3.587, 7.702, 24.326], [7.542, 9.457, 24.697], [9.013, 8.725, 19.878], [2.336, 4.206, 22.738], [1.136, 9.54, 20.963], [8.837, 7.703, 24.326], [9.986, 2.453, 24.748], [10.306, 0.703, 22.932], [0.83, 7.525, 19.298], [7.768, 7.91, 15.606], [4.733, 2.451, 24.751], [6.34, 9.352, 21.162], [1.645, 0.881, 18.828], [2.548, 0.596, 20.664], [7.543, 5.955, 24.699], [6.634, 2.398, 17.231], [4.065, 3.904, 19.458], [2.335, 7.704, 22.742], [0.923, 9.454, 23.223], [8.838, 0.704, 24.327], [1.944, 4.166, 14.613], [6.116, 7.717, 19.237], [4.478, 3.701, 15.359], [6.476, 1.657, 14.306], [4.056, 1.606, 17.426], [4.339, 1.05, 20.01], [2.48, 8.77, 14.58], [0.959, 9.422, 14.628], [5.252, 1.877, 15.825], [9.611, 2.292, 17.203], [3.318, 4.89, 14.879], [9.466, 6.603, 17.534], [2.823, 0.026, 17.021], [9.239, 7.945, 16.518], [5.284, 6.23, 17.294], [4.27, 9.126, 17.652], [4.057, 0.152, 15.239], [8.716, 10.175, 14.423], [1.227, 0.332, 15.468], [9.508, 0.804, 19.251], [7.34, 9.565, 14.934], [4.146, 8.224, 12.718], [4.005, 7.226, 17.1], [4.391, 9.07, 14.267], [1.48, 9.19, 17.534], [3.384, 6.937, 18.714], [8.415, 3.603, 11.095]]}, "structure_after_r2SCAN": {"cell_angstrom": [10.5, 10.5, 30.0], "elements": "Si O O O O O O O O O Si O Si O O Si Si Si O O O O Si O O O O O Si O O Si O O O Si Si O O O O O O O O Si O Si O O Si Si Si O Si Si Si Si O O Si O O Si O O O Si O O Si O O O Hf Hf Hf O O Hf Hf O O O O Hf O O O Hf O O Hf O O O Hf O O Hf Hf Hf O Hf O O O O Hf O Hf O O O Hf Hf O O O O Hf O Hf O Hf O O O O Hf O O O O O O O Hf O O O O Hf Hf O O O O O O O V Sn O V O Sn V O O O O O O V O V V O O O", "tags": "101111111000101100001001001001001111110001001000101111111000110011000111211211111111222211121212121221211221222221112122212122121222112111211222111111111111111111111111111", "positions_angstrom": [[7.019, 4.315, 11.434], [1.604, 3.578, 8.659], [9.048, 1.695, 9.485], [0.386, 2.953, 10.843], [7.387, 5.775, 12.059], [8.103, 9.804, 9.962], [6.861, 0.678, 11.93], [6.057, 4.598, 10.144], [5.523, 9.43, 10.593], [5.848, 6.997, 9.022], [1.526, 3.075, 7.126], [8.261, 9.441, 5.395], [9.424, 2.347, 10.888], [1.726, 1.472, 7.061], [9.829, 6.829, 11.876], [0.752, 6.743, 11.094], [8.939, 3.014, 6.041], [4.393, 4.19, 7.068], [9.164, 0.213, 7.518], [5.529, 4.785, 6.01], [3.76, 0.946, 10.257], [5.599, 0.946, 6.223], [9.341, 0.075, 5.9], [0.512, 9.612, 12.962], [7.541, 5.536, 7.579], [2.897, 3.779, 6.462], [4.403, 1.644, 12.649], [0.413, 10.182, 5.638], [8.28, 0.438, 8.838], [1.917, 7.042, 12.166], [4.138, 5.215, 8.301], [7.196, 8.347, 6.027], [1.162, 5.329, 10.476], [7.592, 8.391, 11.926], [0.728, 10.293, 10.346], [0.579, 0.328, 11.88], [1.466, 9.13, 9.478], [6.298, 3.312, 12.453], [1.435, 9.415, 7.878], [3.192, 10.084, 5.99], [8.231, 4.339, 5.338], [9.682, 1.163, 11.993], [5.116, 2.912, 7.764], [6.744, 0.899, 8.553], [8.328, 6.813, 9.814], [7.1, 5.345, 6.02], [7.702, 2.66, 7.065], [7.386, 6.855, 8.523], [2.998, 8.967, 9.997], [7.171, 6.848, 5.339], [1.563, 3.813, 10.233], [4.994, 5.724, 9.598], [3.244, 1.783, 11.536], [4.764, 7.672, 15.48], [4.244, 9.978, 9.789], [8.277, 6.988, 11.436], [7.003, 9.729, 11.171], [1.708, 10.411, 6.622], [7.702, 8.119, 7.556], [9.097, 1.572, 5.249], [6.015, 1.763, 12.841], [3.712, 5.468, 13.4], [4.488, 10.1, 8.219], [6.295, 1.896, 7.362], [0.716, 7.753, 9.829], [1.933, 1.14, 12.23], [5.653, 8.899, 6.045], [4.717, 10.113, 6.61], [10.487, 3.394, 6.552], [2.913, 3.291, 10.994], [3.48, 6.627, 12.278], [4.056, 6.176, 10.829], [4.662, 5.543, 24.906], [0.995, 5.413, 21.212], [5.042, 5.428, 19.588], [6.101, 9.046, 23.38], [8.066, 0.576, 17.743], [6.455, 3.998, 19.158], [6.013, 9.385, 13.883], [0.051, 2.053, 18.949], [2.32, 7.194, 20.724], [3.491, 8.818, 20.592], [6.344, 2.271, 21.088], [8.709, 5.673, 20.601], [2.22, 5.545, 24.855], [0.85, 2.045, 23.375], [9.913, 9.045, 24.906], [4.986, 0.296, 23.089], [3.562, 5.594, 21.058], [5.454, 2.072, 19.232], [10.501, 7.821, 15.346], [10.235, 7.295, 23.092], [5.255, 9.272, 19.639], [4.987, 7.294, 23.093], [1.162, 3.91, 19.059], [10.236, 3.796, 23.09], [0.05, 9.149, 19.212], [2.22, 2.045, 24.848], [6.873, 10.088, 16.363], [8.766, 3.794, 24.484], [6.104, 2.045, 23.385], [7.602, 3.857, 20.801], [9.913, 5.544, 24.906], [7.501, 7.368, 20.811], [2.928, 5.973, 16.167], [4.986, 3.794, 23.092], [2.262, 0.293, 22.893], [9.297, 3.321, 19.884], [0.852, 5.546, 23.38], [2.22, 9.049, 24.853], [3.514, 3.792, 24.481], [7.471, 2.048, 24.862], [7.514, 3.79, 22.899], [9.176, 9.086, 17.436], [2.357, 3.882, 20.747], [10.264, 5.41, 19.428], [7.514, 0.3, 22.9], [1.433, 2.043, 21.144], [7.513, 7.295, 22.898], [4.661, 9.044, 24.904], [3.514, 0.293, 24.478], [6.571, 0.203, 19.075], [6.1, 5.544, 23.382], [6.273, 5.499, 21.261], [3.515, 7.293, 24.482], [7.471, 9.048, 24.853], [8.914, 8.319, 19.977], [2.264, 3.796, 22.894], [1.047, 9.155, 21.106], [8.766, 7.294, 24.482], [9.914, 2.043, 24.904], [10.235, 0.294, 23.088], [0.756, 7.141, 19.46], [7.812, 7.554, 15.666], [4.662, 2.042, 24.907], [6.276, 8.966, 21.312], [1.558, 0.512, 18.979], [2.451, 0.203, 20.814], [7.471, 5.546, 24.855], [6.516, 2.02, 17.355], [3.974, 3.511, 19.603], [2.264, 7.294, 22.898], [0.851, 9.045, 23.378], [8.767, 0.294, 24.483], [1.809, 3.994, 14.68], [6.024, 7.324, 19.407], [4.314, 3.407, 15.438], [6.361, 1.543, 14.393], [3.936, 1.278, 17.523], [4.243, 0.652, 20.135], [2.456, 8.546, 14.528], [0.94, 9.197, 14.619], [5.144, 1.605, 15.923], [9.504, 1.917, 17.337], [3.219, 4.647, 14.92], [9.517, 6.259, 17.584], [2.765, -0.332, 17.155], [9.293, 7.598, 16.561], [5.229, 5.887, 17.434], [4.212, 8.757, 17.775], [4.026, -0.16, 15.36], [8.735, 9.86, 14.487], [1.213, 0.012, 15.608], [9.42, 0.413, 19.375], [7.371, 9.212, 14.998], [4.217, 7.983, 12.794], [3.951, 6.894, 17.256], [4.402, 8.791, 14.371], [1.449, 8.822, 17.696], [3.294, 6.565, 18.841], [8.407, 3.565, 11.111]]}, "run_times": ["melt and quench of 2 cells with the learned potential PET-MAD, 64 runs (171 atoms): 2,137 to 6,844 s each on 4 vCPUs (AMD EPYC, Intel Xeon).", "r²SCAN relaxation, 128 runs (171 atoms): 112 to 1,856 s each on 16 vCPUs (AMD EPYC, Intel Xeon).", "HSE06 single point, 4 runs (171 atoms): 634 to 1,281 s each on 16 vCPUs (AMD EPYC, Intel Xeon)."]}